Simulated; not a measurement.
{"series": "recombinative desorption, as the strain changes (reaction: H* + H* → H₂(g); crystal: Si; face: (001)-2×1; cover of the other sites: H; at the two atoms of one dimer (Si–H and Si–H))", "what_changes": "the strain", "about": "These values are gathered from the members' own records, and the series may have further members that aren't given here. A pair of members is compared in the methods that have both. The methods disagree on it if two put it in opposite orders, each by more than any stated margin, and it's otherwise too close to tell if one is within that margin. Signs are counted likewise. A percentage is null where the mean size is within the margin. Agreement between methods doesn't show that they're right.", "quantities": [{"quantity": "the barrier from the lowest earlier minimum on the surface to the saddle, in eV", "methods_and_checks": ["Plane-wave PAW DFT on slabs in the DFT code, with no zero-point terms. A learned potential proposed the structures, r²SCAN+rVV10 converged them, and any other method is a single point on those. This sort of step missed our check against measurements. Against 6 measured barriers to the desorption of H₂ from Si, Ge and diamond, and of HCl and HBr from Ge, with zero-point terms added and the lowest of our mechanisms for each, r²SCAN+rVV10 was off by 0.33 eV on average (15% of their mean size), and too high in 4. On the same structures the error was 0.34 eV (15%) in HSE06-D3(BJ), 0.43 eV (19%) in rev-vdW-DF2, 0.49 eV (21%) in RPBE. Of 8 differences over 0.3 eV between those cases, r²SCAN+rVV10 had the right sign in 8, and was off by 0.63 eV (39%) on average. Most of the references rest on desorption peaks with an assumed prefactor, and are uncertain by about 15%. The largest misses, on diamond, are each for one mechanism. RPBE has no dispersion term, so can put a state that dispersion binds, as it does a large adsorbed molecule, far too high. The methods' agreement is therefore also counted without it. A value “on a cluster” is a hybrid's on the slab, corrected to the named method on a cluster that is cut from it, and so isn't independent of that hybrid's."], "members": [{"member": "strained by −3.0% in its plane", "r²SCAN+rVV10": 2.68, "CCSD(T) on a cluster": 2.94, "HSE06-D3(BJ)": 2.65, "rev-vdW-DF2": 2.52, "RPBE": 2.53, "ωB97M-V": 2.92}, {"member": "strained by −1.5% in its plane", "r²SCAN+rVV10": 2.69, "CCSD(T) on a cluster": 2.94, "HSE06-D3(BJ)": 2.65, "rev-vdW-DF2": 2.52, "RPBE": 2.54, "ωB97M-V": 2.92}, {"member": "none", "r²SCAN+rVV10": 2.69, "CCSD(T) on a cluster": 2.88, "HSE06-D3(BJ)": 2.65, "rev-vdW-DF2": 2.52, "RPBE": 2.54, "ωB97M-V on a cluster": 2.86}, {"member": "strained by +1.5% in its plane", "r²SCAN+rVV10": 2.68, "CCSD(T) on a cluster": 2.87, "HSE06-D3(BJ)": 2.64, "rev-vdW-DF2": 2.51, "RPBE": 2.53, "ωB97M-V on a cluster": 2.85}, {"member": "strained by +3.0% in its plane", "r²SCAN+rVV10": 2.67, "CCSD(T) on a cluster": 2.85, "HSE06-D3(BJ)": 2.63, "rev-vdW-DF2": 2.5, "RPBE": 2.52, "ωB97M-V on a cluster": 2.84}], "agreement": {"margin": 0.03, "all methods but CCSD(T) on a cluster and RPBE and ωB97M-V on a cluster": {"on_each_member's_sign": {"agree": 5, "disagree": 0}, "on_each_pair's_order": {"agree": 0, "disagree": 0, "too_close_to_tell": 10}}, "all methods": {"on_each_member's_sign": {"agree": 5, "disagree": 0}, "on_each_pair's_order": {"agree": 0, "disagree": 0, "too_close_to_tell": 10}}, "HSE06-D3(BJ) against r²SCAN+rVV10": {"on_each_member's_sign": {"agree": 5, "disagree": 0}, "on_each_pair's_order": {"agree": 0, "disagree": 0, "too_close_to_tell": 10}, "mean_difference": -0.038, "mean_absolute_difference_as_percent_of_the_mean_size": 1.4, "mean_absolute_difference_in_changes_between_members_as_percent_of_their_mean_size": null}, "rev-vdW-DF2 against r²SCAN+rVV10": {"on_each_member's_sign": {"agree": 5, "disagree": 0}, "on_each_pair's_order": {"agree": 0, "disagree": 0, "too_close_to_tell": 10}, "mean_difference": -0.168, "mean_absolute_difference_as_percent_of_the_mean_size": 6.3, "mean_absolute_difference_in_changes_between_members_as_percent_of_their_mean_size": null}, "ωB97M-V against r²SCAN+rVV10": {"on_each_member's_sign": {"agree": 2, "disagree": 0}, "on_each_pair's_order": {"agree": 0, "disagree": 0, "too_close_to_tell": 1}, "mean_difference": 0.235, "mean_absolute_difference_as_percent_of_the_mean_size": 8.8, "mean_absolute_difference_in_changes_between_members_as_percent_of_their_mean_size": null}, "CCSD(T) on a cluster against r²SCAN+rVV10": {"on_each_member's_sign": {"agree": 5, "disagree": 0}, "on_each_pair's_order": {"agree": 0, "disagree": 0, "too_close_to_tell": 10}, "mean_difference": 0.214, "mean_absolute_difference_as_percent_of_the_mean_size": 8.0, "mean_absolute_difference_in_changes_between_members_as_percent_of_their_mean_size": null}, "RPBE against r²SCAN+rVV10": {"on_each_member's_sign": {"agree": 5, "disagree": 0}, "on_each_pair's_order": {"agree": 0, "disagree": 0, "too_close_to_tell": 10}, "mean_difference": -0.15, "mean_absolute_difference_as_percent_of_the_mean_size": 5.6, "mean_absolute_difference_in_changes_between_members_as_percent_of_their_mean_size": null}, "ωB97M-V on a cluster against r²SCAN+rVV10": {"on_each_member's_sign": {"agree": 3, "disagree": 0}, "on_each_pair's_order": {"agree": 0, "disagree": 0, "too_close_to_tell": 3}, "mean_difference": 0.17, "mean_absolute_difference_as_percent_of_the_mean_size": 6.3, "mean_absolute_difference_in_changes_between_members_as_percent_of_their_mean_size": null}}}, {"quantity": "the largest rise on the whole way from the reactants to the products, any desorption included, in eV", "methods_and_checks": ["Plane-wave PAW DFT on slabs in the DFT code, with no zero-point terms. A learned potential proposed the structures, r²SCAN+rVV10 converged them, and any other method is a single point on those. This sort of step missed our check against measurements. Against 6 measured barriers to the desorption of H₂ from Si, Ge and diamond, and of HCl and HBr from Ge, with zero-point terms added and the lowest of our mechanisms for each, r²SCAN+rVV10 was off by 0.33 eV on average (15% of their mean size), and too high in 4. On the same structures the error was 0.34 eV (15%) in HSE06-D3(BJ), 0.43 eV (19%) in rev-vdW-DF2, 0.49 eV (21%) in RPBE. Of 8 differences over 0.3 eV between those cases, r²SCAN+rVV10 had the right sign in 8, and was off by 0.63 eV (39%) on average. Most of the references rest on desorption peaks with an assumed prefactor, and are uncertain by about 15%. The largest misses, on diamond, are each for one mechanism. RPBE has no dispersion term, so can put a state that dispersion binds, as it does a large adsorbed molecule, far too high. The methods' agreement is therefore also counted without it. A value “on a cluster” is a hybrid's on the slab, corrected to the named method on a cluster that is cut from it, and so isn't independent of that hybrid's."], "members": [{"member": "strained by −3.0% in its plane", "r²SCAN+rVV10": 2.68, "CCSD(T) on a cluster": 2.94, "HSE06-D3(BJ)": 2.65, "rev-vdW-DF2": 2.52, "RPBE": 2.53, "ωB97M-V": 2.92}, {"member": "strained by −1.5% in its plane", "r²SCAN+rVV10": 2.69, "CCSD(T) on a cluster": 2.94, "HSE06-D3(BJ)": 2.65, "rev-vdW-DF2": 2.52, "RPBE": 2.54, "ωB97M-V": 2.92}, {"member": "none", "r²SCAN+rVV10": 2.69, "CCSD(T) on a cluster": 2.88, "HSE06-D3(BJ)": 2.65, "rev-vdW-DF2": 2.52, "RPBE": 2.54, "ωB97M-V on a cluster": 2.86}, {"member": "strained by +1.5% in its plane", "r²SCAN+rVV10": 2.68, "CCSD(T) on a cluster": 2.87, "HSE06-D3(BJ)": 2.64, "rev-vdW-DF2": 2.51, "RPBE": 2.53, "ωB97M-V on a cluster": 2.85}, {"member": "strained by +3.0% in its plane", "r²SCAN+rVV10": 2.67, "CCSD(T) on a cluster": 2.85, "HSE06-D3(BJ)": 2.63, "rev-vdW-DF2": 2.5, "RPBE": 2.52, "ωB97M-V on a cluster": 2.84}], "agreement": {"margin": 0.03, "all methods but CCSD(T) on a cluster and RPBE and ωB97M-V on a cluster": {"on_each_member's_sign": {"agree": 5, "disagree": 0}, "on_each_pair's_order": {"agree": 0, "disagree": 0, "too_close_to_tell": 10}}, "all methods": {"on_each_member's_sign": {"agree": 5, "disagree": 0}, "on_each_pair's_order": {"agree": 0, "disagree": 0, "too_close_to_tell": 10}}, "HSE06-D3(BJ) against r²SCAN+rVV10": {"on_each_member's_sign": {"agree": 5, "disagree": 0}, "on_each_pair's_order": {"agree": 0, "disagree": 0, "too_close_to_tell": 10}, "mean_difference": -0.038, "mean_absolute_difference_as_percent_of_the_mean_size": 1.4, "mean_absolute_difference_in_changes_between_members_as_percent_of_their_mean_size": null}, "rev-vdW-DF2 against r²SCAN+rVV10": {"on_each_member's_sign": {"agree": 5, "disagree": 0}, "on_each_pair's_order": {"agree": 0, "disagree": 0, "too_close_to_tell": 10}, "mean_difference": -0.168, "mean_absolute_difference_as_percent_of_the_mean_size": 6.3, "mean_absolute_difference_in_changes_between_members_as_percent_of_their_mean_size": null}, "ωB97M-V against r²SCAN+rVV10": {"on_each_member's_sign": {"agree": 2, "disagree": 0}, "on_each_pair's_order": {"agree": 0, "disagree": 0, "too_close_to_tell": 1}, "mean_difference": 0.235, "mean_absolute_difference_as_percent_of_the_mean_size": 8.8, "mean_absolute_difference_in_changes_between_members_as_percent_of_their_mean_size": null}, "CCSD(T) on a cluster against r²SCAN+rVV10": {"on_each_member's_sign": {"agree": 5, "disagree": 0}, "on_each_pair's_order": {"agree": 0, "disagree": 0, "too_close_to_tell": 10}, "mean_difference": 0.214, "mean_absolute_difference_as_percent_of_the_mean_size": 8.0, "mean_absolute_difference_in_changes_between_members_as_percent_of_their_mean_size": null}, "RPBE against r²SCAN+rVV10": {"on_each_member's_sign": {"agree": 5, "disagree": 0}, "on_each_pair's_order": {"agree": 0, "disagree": 0, "too_close_to_tell": 10}, "mean_difference": -0.15, "mean_absolute_difference_as_percent_of_the_mean_size": 5.6, "mean_absolute_difference_in_changes_between_members_as_percent_of_their_mean_size": null}, "ωB97M-V on a cluster against r²SCAN+rVV10": {"on_each_member's_sign": {"agree": 3, "disagree": 0}, "on_each_pair's_order": {"agree": 0, "disagree": 0, "too_close_to_tell": 3}, "mean_difference": 0.17, "mean_absolute_difference_as_percent_of_the_mean_size": 6.3, "mean_absolute_difference_in_changes_between_members_as_percent_of_their_mean_size": null}}}, {"quantity": "the reaction energy, in eV", "methods_and_checks": ["Plane-wave PAW DFT on slabs in the DFT code, with no zero-point terms. A learned potential proposed the structures, r²SCAN+rVV10 converged them, and any other method is a single point on those. This sort of step missed our check against measurements. Against 6 measured barriers to the desorption of H₂ from Si, Ge and diamond, and of HCl and HBr from Ge, with zero-point terms added and the lowest of our mechanisms for each, r²SCAN+rVV10 was off by 0.33 eV on average (15% of their mean size), and too high in 4. On the same structures the error was 0.34 eV (15%) in HSE06-D3(BJ), 0.43 eV (19%) in rev-vdW-DF2, 0.49 eV (21%) in RPBE. Of 8 differences over 0.3 eV between those cases, r²SCAN+rVV10 had the right sign in 8, and was off by 0.63 eV (39%) on average. Most of the references rest on desorption peaks with an assumed prefactor, and are uncertain by about 15%. The largest misses, on diamond, are each for one mechanism. RPBE has no dispersion term, so can put a state that dispersion binds, as it does a large adsorbed molecule, far too high. The methods' agreement is therefore also counted without it. A value “on a cluster” is a hybrid's on the slab, corrected to the named method on a cluster that is cut from it, and so isn't independent of that hybrid's."], "members": [{"member": "strained by −3.0% in its plane", "r²SCAN+rVV10": 2.2, "CCSD(T) on a cluster": 2.27, "HSE06-D3(BJ)": 2.19, "rev-vdW-DF2": 1.94, "RPBE": 1.79, "ωB97M-V": 2.34}, {"member": "strained by −1.5% in its plane", "r²SCAN+rVV10": 2.22, "CCSD(T) on a cluster": 2.28, "HSE06-D3(BJ)": 2.2, "rev-vdW-DF2": 1.96, "RPBE": 1.83, "ωB97M-V": 2.37}, {"member": "none", "r²SCAN+rVV10": 2.23, "CCSD(T) on a cluster": 2.19, "HSE06-D3(BJ)": 2.2, "rev-vdW-DF2": 1.97, "RPBE": 1.85, "ωB97M-V on a cluster": 2.31}, {"member": "strained by +1.5% in its plane", "r²SCAN+rVV10": 2.21, "CCSD(T) on a cluster": 2.16, "HSE06-D3(BJ)": 2.18, "rev-vdW-DF2": 1.96, "RPBE": 1.86, "ωB97M-V on a cluster": 2.3}, {"member": "strained by +3.0% in its plane", "r²SCAN+rVV10": 2.17, "CCSD(T) on a cluster": 2.1, "HSE06-D3(BJ)": 2.14, "rev-vdW-DF2": 1.94, "RPBE": 1.85, "ωB97M-V on a cluster": 2.28}], "agreement": {"margin": 0.03, "all methods but CCSD(T) on a cluster and RPBE and ωB97M-V on a cluster": {"on_each_member's_sign": {"agree": 5, "disagree": 0}, "on_each_pair's_order": {"agree": 0, "disagree": 0, "too_close_to_tell": 10}}, "all methods": {"on_each_member's_sign": {"agree": 5, "disagree": 0}, "on_each_pair's_order": {"agree": 0, "disagree": 3, "too_close_to_tell": 7}}, "HSE06-D3(BJ) against r²SCAN+rVV10": {"on_each_member's_sign": {"agree": 5, "disagree": 0}, "on_each_pair's_order": {"agree": 3, "disagree": 0, "too_close_to_tell": 7}, "mean_difference": -0.024, "mean_absolute_difference_as_percent_of_the_mean_size": 1.1, "mean_absolute_difference_in_changes_between_members_as_percent_of_their_mean_size": null}, "rev-vdW-DF2 against r²SCAN+rVV10": {"on_each_member's_sign": {"agree": 5, "disagree": 0}, "on_each_pair's_order": {"agree": 0, "disagree": 0, "too_close_to_tell": 10}, "mean_difference": -0.252, "mean_absolute_difference_as_percent_of_the_mean_size": 11.4, "mean_absolute_difference_in_changes_between_members_as_percent_of_their_mean_size": null}, "ωB97M-V against r²SCAN+rVV10": {"on_each_member's_sign": {"agree": 2, "disagree": 0}, "on_each_pair's_order": {"agree": 0, "disagree": 0, "too_close_to_tell": 1}, "mean_difference": 0.145, "mean_absolute_difference_as_percent_of_the_mean_size": 6.6, "mean_absolute_difference_in_changes_between_members_as_percent_of_their_mean_size": null}, "CCSD(T) on a cluster against r²SCAN+rVV10": {"on_each_member's_sign": {"agree": 5, "disagree": 0}, "on_each_pair's_order": {"agree": 3, "disagree": 0, "too_close_to_tell": 7}, "mean_difference": -0.006, "mean_absolute_difference_as_percent_of_the_mean_size": 2.6, "mean_absolute_difference_in_changes_between_members_as_percent_of_their_mean_size": null}, "RPBE against r²SCAN+rVV10": {"on_each_member's_sign": {"agree": 5, "disagree": 0}, "on_each_pair's_order": {"agree": 0, "disagree": 0, "too_close_to_tell": 10}, "mean_difference": -0.37, "mean_absolute_difference_as_percent_of_the_mean_size": 16.8, "mean_absolute_difference_in_changes_between_members_as_percent_of_their_mean_size": null}, "ωB97M-V on a cluster against r²SCAN+rVV10": {"on_each_member's_sign": {"agree": 3, "disagree": 0}, "on_each_pair's_order": {"agree": 0, "disagree": 0, "too_close_to_tell": 3}, "mean_difference": 0.0933, "mean_absolute_difference_as_percent_of_the_mean_size": 4.2, "mean_absolute_difference_in_changes_between_members_as_percent_of_their_mean_size": 50.0}}}]}